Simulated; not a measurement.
{"formula": "Ca3PdSn3Ge2", "space_group": "P-62m", "property": "orbital make-up of the electronic states", "method": {"name": "r²SCAN, with Löwdin's projections of the states", "program": "our DFT code", "known_error": "In our tests on 61 crystals, our DFT code and VASP agreed within 0.05 eV on a centre and 1 point on a share nine times in ten, but another choice of orbitals often changes a share by 10 to 60% of itself, and typically moves a centre by 0.1 eV, or by 0.3 for an early metal's d and 0.7 for a metal's p."}, "notes": ["Our DFT code projects the states on free atoms' orbitals, made orthogonal by Löwdin's method, and our own script averages over energy, so counts and shares are approximate.", "A shell's centre is the mean energy of the middle 80% of its filled states, over all its element's atoms, and its marks are the means around their 10% and 90% points. Its count includes its share of the bonds, so a formally empty shell has one too.", "Energies are from the Fermi level, and states are counted down to −12 eV, or −17 for Sn 5s, Sn 5p, Ge 4s and Ge 4p. A shell may have gaps between its marks, so its centre is a mean and needn't be a level. Weight in a distant band can pull a mark far out, and the centre too.", "Densities of states are of both spins, and are converged to about 5%, except beside narrow peaks and in dips. Those at the Fermi level are averaged over about 0.1 eV, so beside a steep edge they take in its tail.", "The rest of the states lies in shells that aren't named, such as most elements' outer s, or in no orbital, as between the atoms. Most metals' empty p shells aren't projected on, so their neighbours' counts and shares take in part of that weight.", "The empty d shell of Ca is projected on for the shares, and not for the counts.", "The d shell of Ca is wide enough to take in part of the neighbours' states, so its weight at the Fermi level can be too high.", "These states are calculated without spin–orbit coupling, which would split Sn 5p."], "values": {"filled_shells": {"Pd 4d": {"electrons_per_atom": 9.4, "centre_eV": -3.51, "lower_mark_eV": -4.6, "upper_mark_eV": -2.3}, "Sn 5s": {"electrons_per_atom": 1.5, "centre_eV": -7.46, "lower_mark_eV": -10.2, "upper_mark_eV": -1.9}, "Sn 5p": {"electrons_per_atom": 2.9, "centre_eV": -3.26, "lower_mark_eV": -7.7, "upper_mark_eV": -0.8}, "Ge 4s": {"electrons_per_atom": 1.6, "centre_eV": -8.4, "lower_mark_eV": -10.3, "upper_mark_eV": -3.6}, "Ge 4p": {"electrons_per_atom": 3.4, "centre_eV": -2.51, "lower_mark_eV": -6.0, "upper_mark_eV": -0.9}}, "states_at_the_fermi_level_per_eV_per_atom": 0.35, "mean_states_per_eV_per_atom_in_ranges_from_the_fermi_level": {"−1.5 to 0 eV": 0.39, "−0.3 to 0 eV": 0.34, "0 to 0.3 eV": 0.37, "0 to 1.5 eV": 0.42}, "shares_at_the_fermi_level_percent": {"Sn 5p": 31, "Ca 3d": 20, "Ge 4p": 18, "Sn 5s": 11, "Pd 4d": 10, "Ge 4s": 5, "the rest": 6}, "states_at_the_fermi_level_per_eV_per_atom_of_its_element": {"Ca 3d": 0.21, "Pd 4d": 0.32, "Sn 5s": 0.11, "Sn 5p": 0.33, "Ge 4s": 0.071, "Ge 4p": 0.28}}, "structure": {"cell": {"a": 7.47, "c": 4.414}, "sites": [["Ca", "3f", 0.4097, 0, 0], ["Pd", "1a", 0, 0, 0], ["Sn", "3g", 0.7559, 0, 0.5], ["Ge", "2d", "1/3", "2/3", 0.5]], "relaxed_in": "r²SCAN", "starting_structure": "a calculated one from the Alexandria database"}, "ground_state": {"method": "r²SCAN", "program": "our DFT code", "energy_above_hull_meV_per_atom": 24, "magnetic_order": "none"}, "notes_on_the_results": {"notes": ["Within 1.5 eV of the Fermi level the density of states, per eV and atom and averaged over about 0.1 eV, is highest (0.66) at the lower end of that range. Within 1.5 eV of the Fermi level it is lowest (0.21) at −0.70 eV."]}, "run_times": {"this_property": ["Our DFT code, r²SCAN single point with density of states, 2 runs (9 atoms, 288 k-points, 1,500-point k-mesh for the density of states): 23 to 29 s each on 16 vCPUs (AMD EPYC).", "Of these, the runs added for the analysis of the shells (methods run: r²SCAN) used 6.1 vCPU-minutes.", "Of these, the runs added for the analysis of the Fermi level (methods run: r²SCAN) used 7.7 vCPU-minutes.", "A calculation may also rest on runs that weren't added for it."]}}